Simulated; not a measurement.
{"formula": "Ge4SeS3", "space_group": "P-1", "property": "lattice thermal conductivity", "of": {"temperature_K": 300}, "method": {"name": "the phonons' Boltzmann equation with three-phonon, four-phonon and isotope scattering, and wave-like tunnelling between branches, on forces from r²SCAN+rVV10", "program": "The DFT code, phono3py 4.13 and FourPhonon 1.3, with our own scripts for the force constants", "known_error": "In our test of r²SCAN+rVV10 near 300 K on 14 crystals of layers or chains, and none of molecules, it was typically a factor of 1.4 from the measured value, and mostly too high."}, "notes": ["The conductivity is the ordered model's. Scattering by disorder is left out, so the disordered alloy's may be several times lower, above all where it mixes unlike masses.", "The conductivity is a mean over directions, for the perfect lattice as it is at 0 K, whether or not that survives to this temperature.", "The force constants were fitted to the forces in 142 randomly displaced supercells, with Born charges found by perturbation theory with r²SCAN.", "Across weak bonds the value is the least sure: in three layered crystals, other random supercells moved it by 11 to 24%, and the ratio of the best direction to the worst by up to 37%.", "The strongest bonds set the cubic forces' share, which says little of a loosely held atom.", "The carriers' medians are weighted by the heat that each mode carries, and that of the free path needn't be the product of the other two. These medians follow whichever modes still carry the heat, so more scattering can raise them.", "The carriers' speed along a direction is only its part that way, and the figures that name no direction are of the mean.", "Branches are counted from the lowest at each wavevector.", "The phonons' mesh has 405 wavevectors, and a listed mode's share of the heat is that of all its equivalent wavevectors together. The modes nearest Γ also stand for the longer waves that the mesh misses, so their shares, and those of the lowest frequencies, depend on the mesh.", "Tunnelling between branches is in the conductivity, and is left out of the shares of the heat and of the medians. Tunnelling isn't calculated again for any figure in grains, with one isotope or without four-phonon scattering.", "The grains' walls are taken to scatter every phonon.", "Wavevectors q are in the reciprocal axes of the conventional cell.", "The remaining notes are on the crystal's structure and ground state.", "The gap in r²SCAN+rVV10 is typically 20 to 30% too narrow, by our tests."], "structure": {"cell": {"a": 5.772, "b": 5.772, "c": 11.264, "alpha": 101.97, "beta": 101.65, "gamma": 101.43}, "sites": [["Ge", "2i", 0.114, 0.2517, 0.117], ["Ge", "2i", 0.2436, 0.624, 0.6295], ["Ge", "2i", 0.2426, 0.8628, 0.3712], ["Ge", "2i", 0.3783, 0.2492, 0.8776], ["Se", "2i", 0.2989, 0.2984, 0.3498], ["S", "2i", 0.194, 0.2135, 0.6569], ["S", "2i", 0.2077, 0.6945, 0.1495], ["S", "2i", 0.2967, 0.8087, 0.8512]], "relaxed_in": "r²SCAN+rVV10", "starting_structure": "an ordered model of a disordered alloy, made by putting other elements into a structure from the Materials Project or the Crystallography Open Database and relaxing it with the learned potential PET-OMat"}, "values": {"conductivity_W_per_m_K": 4.1, "conductivity_by_axis_W_per_m_K": {"a": 5.1, "b": 5.0, "c": 2.0}, "principal_conductivities_W_per_m_K": [1.3, 3.4, 7.6], "isotopically_pure_conductivity_W_per_m_K": 4.2, "conductivity_in_100_nm_grains_W_per_m_K": 2.9, "lattice_thermal_diffusivity_mm2_per_s": 2.3, "isochoric_heat_capacity_MJ_per_m3_K": 1.78, "heat_carriers": {"median_free_path_nm": 32, "median_speed_km_per_s": 2.0, "median_lifetime_ps": 14, "percent_of_heat_capacity_that_carries_half_the_heat": 1.7}, "heat_carriers_along_the_best_direction": {"median_speed_km_per_s": 1.8, "median_lifetime_ps": 12, "percent_of_heat_capacity_that_carries_half_the_heat": 1.5}, "heat_carriers_along_the_worst_direction": {"median_speed_km_per_s": 1.3, "median_lifetime_ps": 32, "percent_of_heat_capacity_that_carries_half_the_heat": 0.2}, "frequency_below_which_heat_is_carried_cm-1": {"50%": 48, "90%": 103}, "percent_of_heat_by_frequency_cm-1": {"0 to 20": 10, "20 to 40": 30, "40 to 60": 23, "60 to 80": 15, "80 to 100": 10, "100 to 120": 5, "120 to 140": 3, "over 140": 3}, "percent_of_heat_by_branch": {"1": 18, "2": 17, "3": 17, "4": 5, "5": 9, "6": 4, "7 to 48": 30}, "modes_that_carry_the_most_heat": [{"branch": 3, "at": "q = (1/9, −1/9, 0)", "equivalent_wavevectors": 2, "frequency_cm-1": 26, "speed_km_per_s": 3.0, "lifetime_ps": 84, "percent_of_heat": 2.2}, {"branch": 3, "at": "q = (0, 1/9, 0)", "equivalent_wavevectors": 2, "frequency_cm-1": 31, "speed_km_per_s": 4.5, "lifetime_ps": 34, "percent_of_heat": 1.9}, {"branch": 3, "at": "q = (1/9, 0, 0)", "equivalent_wavevectors": 2, "frequency_cm-1": 31, "speed_km_per_s": 4.5, "lifetime_ps": 33, "percent_of_heat": 1.9}, {"branch": 3, "at": "q = (0, 1/9, −1/5)", "equivalent_wavevectors": 2, "frequency_cm-1": 32, "speed_km_per_s": 4.3, "lifetime_ps": 33, "percent_of_heat": 1.6}, {"branch": 3, "at": "q = (1/9, 0, −1/5)", "equivalent_wavevectors": 2, "frequency_cm-1": 33, "speed_km_per_s": 4.2, "lifetime_ps": 32, "percent_of_heat": 1.6}, {"branch": 3, "at": "q = (0, 0, 1/5)", "equivalent_wavevectors": 2, "frequency_cm-1": 19, "speed_km_per_s": 3.0, "lifetime_ps": 69, "percent_of_heat": 1.6}, {"branch": 1, "at": "q = (1/9, 0, 0)", "equivalent_wavevectors": 2, "frequency_cm-1": 12, "speed_km_per_s": 2.5, "lifetime_ps": 74, "percent_of_heat": 1.2}, {"branch": 1, "at": "q = (0, 1/9, 0)", "equivalent_wavevectors": 2, "frequency_cm-1": 13, "speed_km_per_s": 2.4, "lifetime_ps": 63, "percent_of_heat": 1.0}], "heat_capacity_weighted_anharmonic_linewidth_percent_of_frequency": 1.2, "cubic_forces_at_classical_thermal_displacements_percent_of_harmonic": 19, "four_phonon_percent_of_heat_carrying_phonons_scattering": 9, "tunnelling_percent_of_conductivity": 4}, "ground_state": {"method": "r²SCAN+rVV10", "program": "dft", "energy_above_hull_meV_per_atom": 27, "magnetic_order": "none"}, "notes_on_the_results": {"notes": ["The direction of the lowest principal value lies 2° from the normal to a and b.", "The conductivity would be 10% higher without four-phonon scattering, and 2% lower in the relaxation-time approximation.", "Our own correction for the longest sound waves, which phono3py's mesh samples poorly, gives 11% of the conductivity.", "A separate calculation of its harmonic spectrum, by frozen waves, found no imaginary mode at its own wavevectors."]}, "run_times": {"this_property": ["Drawing of randomly displaced supercells: 2 s on 4 vCPUs (Intel Xeon).", "r²SCAN+rVV10 single point, 146 runs: from 9 s (48 atoms, 6 k-points) to 54 s (80 atoms, 2×2×2 k-mesh) on 16 vCPUs, summing to 50 min.", "r²SCAN DFPT permittivity and Born charges with their ground state (16 atoms, 84 k-points, further k-points of its own for the field's response): 2.5 min on 16 vCPUs (AMD EPYC).", "phono3py and FourPhonon, phonon Boltzmann transport with three-phonon scattering and randomly sampled four-phonon processes, after a fit of force constants to given forces (16 atoms, 405 three-phonon q-points): 14 min on 16 vCPUs (AMD EPYC).", "Together these used 18 vCPU-hours."]}}